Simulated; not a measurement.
{"formula": "CoPt5Sb", "space_group": "P4/mmm", "property": "magnetocrystalline anisotropy and orbital moments", "method": {"name": "r²SCAN with spin–orbit coupling, in the projected form, by second variation, summed by tetrahedra", "program": "dft", "known_error": "On 20 ferromagnetic metals in our tests, given their measured structures and orders, it had the measured easy direction for 16 and the anisotropy constant within a factor of two for 10, but another order can reverse its sign. r²SCAN has no unique form for spins that can tilt. On 60 random magnets with small cells, in the DFT code but with smearing, older PAW data and coarser k-meshes, the spin–orbit part in its multicollinear form, which we trust less, differed from the projected form's by a median of 21%, and had the other sign for 6. In the projected form, second variation came within 10% of self-consistent runs for 56 of the 58 of those that had both."}, "notes": ["In the calculated order, spins are opposed in half of the Co–Co pairs at 3.91 Å and in all at 5.52 Å. The real crystal's pattern can be another.", "With so heavy an element, second variation can be a third off a self-consistent result.", "The anisotropy is for 0 K, and includes the dipolar energy. We haven't tested the orbital moments against measurements.", "An element's sites are numbered as they come in the structure.", "The remaining notes are on the crystal's structure and ground state.", "r²SCAN puts the magnetic metals Cr, Fe and Co too low in energy beside many of their compounds, so one that has been made can seem unstable, most of all where that element is among its competing phases.", "r²SCAN can give a metal moments that are too large, or that the real one lacks, and can choose the wrong order."], "values": {"anisotropy_constant_MJ_per_m3": 1.09, "anisotropy_energy_meV_per_magnetic_atom": 0.79, "easy_axis": "a", "hard_axis": "b", "direction_is_clear_of_the_k_point_error": true, "orbital_moments_μB": {"spins along a": {"Co": 0.064, "Pt2": 0.013}, "spins along c": {"Co": 0.053, "Pt2": 0.01}}}, "structure": {"cell": {"a": 3.905, "c": 7.613}, "sites": [["Co", "1a", 0, 0, 0], ["Pt", "1c", 0.5, 0.5, 0], ["Pt", "4i", 0, 0.5, 0.2548], ["Sb", "1d", 0.5, 0.5, 0.5]], "relaxed_in": "r²SCAN", "starting_structure": "a calculated one from the Alexandria database"}, "ground_state": {"method": "r²SCAN", "program": "dft", "energy_above_hull_meV_per_atom": 4, "magnetic_order": "antiferromagnetic"}, "notes_on_the_results": {"notes": ["Spin–orbit coupling is added to the collinear state by second variation. In r²SCAN the spin moments within atomic spheres are Co ±2.40; Pt2 ±0.06 and 0.00 μB.", "The easiest direction is a. Spins along c cost 0.79 meV per magnetic atom more, and along b, the hardest, 0.87. The barrier between the first two is K = 1.09 MJ/m³, to within about 0.07 from the k-points and how they are summed. The order has less symmetry than the crystal, and this is for the domain whose spins are reversed by the shortest step along b and kept by that along a.", "In meV per magnetic atom, the energy along c less that along a is made of +0.72 from spin–orbit coupling in second variation with smearing, +0.06 from removing the smearing and +0.01 from the dipolar fields between the atoms (without a sample's shape). Half the change in each element's spin–orbit energy is Co −0.15, Pt +1.10, Sb −0.11. That splits what two elements cause together equally between them, and would add up to the first part if second order were exact.", "Orbital moments are means over a site's atoms, projected on orthogonalised (Löwdin) atomic orbitals, in second variation, and positive where parallel to the atom's spin.", "The dipolar part is summed over the spin density of the run without spin–orbit coupling. It leaves out each atom's field on itself, taking an atom to be all the points that lie nearest to it.", "In its projected form, r²SCAN sees the spin density only along the direction that is being tested, so a tilt of the spins away from that direction has no exchange field.", "The finest k-mesh has 6,750 points. The directions' energies are summed on it by tetrahedra, which have no smearing but converge more slowly with the k-mesh. The density, the spin and orbital moments and the elements' shares have a Gaussian smearing of 0.1 eV. The PAW data and the cutoff, of 627 eV, are the defaults of the DFT code."]}, "run_times": {"this_property": ["r²SCAN single point (14 atoms, 250 k-points, spin-polarised): 60 s on 8 vCPUs (Intel Xeon).", "NumPy and SciPy, dipolar sum over the spin density: 9 s on 8 vCPUs (Intel Xeon).", "r²SCAN single point with force-theorem magnetic anisotropy, continued from the converged state, 2 runs (14 atoms, 250 k-points, spin-polarised): 11 min (2,000-point k-mesh for the non-self-consistent bands) and 23 min (6,750-point k-mesh for the non-self-consistent bands) on 8 vCPUs (Intel Xeon).", "Together these used 4.7 vCPU-hours."]}}